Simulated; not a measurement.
{"formula": "AgGaO2", "space_group": "P6_3/mmc", "property": "infrared spectrum", "method": {"name": "r²SCAN, from the harmonic vibrations at Γ and the Born charges", "program": "dft", "known_error": "In our tests of r²SCAN on 200 measured infrared and Raman lines of 41 crystals, half of the frequencies were within 1.6% and nine in ten within 7%, soft ones worst, but no intensity was compared with a measurement."}, "notes": ["By symmetry, the optical modes are A1g + E1g + 2E2g, seen in Raman spectra alone; 2A2u + 2E1u, seen in infrared spectra alone; and 2B1g + 2B2u + 2E2u, seen in neither.", "Only a few kinds of bond are examined in naming a mode's motion, so it may also stretch others.", "The lines are at their harmonic, transverse frequencies. Stability away from Γ wasn't calculated. Intensities are areas, averaged over directions and for a mole of the formula as it's written. A relative one has the largest as 100, and is null where symmetry forbids the line. Brackets give the direction of the field that is absorbed. Only the main shares of the kinetic energy are given.", "The remaining notes are on the crystal's structure and ground state.", "r²SCAN puts Cu's and Ag's filled d levels too high, so such a compound's gap is typically 0.8 to 1.5 eV too narrow, and can close."], "values": {"infrared_active_lines": 4, "strongest_line_cm-1": 365, "its_intensity_km_per_mol": 1425, "total_intensity_km_per_mol": 2289, "highest_polar_longitudinal_frequency_cm-1": 687, "lines": [{"frequency_cm-1": 33, "symmetry": "E2u", "relative_intensity": null, "raman_active": false, "kinetic_energy": "Ga 70%, O 30%"}, {"frequency_cm-1": 57, "symmetry": "E2g", "relative_intensity": null, "raman_active": true, "kinetic_energy": "Ag 100%"}, {"frequency_cm-1": 81, "symmetry": "E1u (⊥ c)", "relative_intensity": 0, "raman_active": false, "kinetic_energy": "Ag 48%, Ga 39%"}, {"frequency_cm-1": 189, "symmetry": "B1g", "relative_intensity": null, "raman_active": false, "kinetic_energy": "Ag 95%"}, {"frequency_cm-1": 207, "symmetry": "B2u", "relative_intensity": null, "raman_active": false, "kinetic_energy": "Ga 83%, O 17%"}, {"frequency_cm-1": 292, "symmetry": "A2u (∥ c)", "relative_intensity": 0, "raman_active": false, "kinetic_energy": "Ga 53%, Ag 45%"}, {"frequency_cm-1": 355, "symmetry": "E2u", "relative_intensity": null, "raman_active": false, "kinetic_energy": "O 70%, Ga 30%", "motion": "stretches Ga–O"}, {"frequency_cm-1": 360, "symmetry": "E1g", "relative_intensity": null, "raman_active": true, "kinetic_energy": "O 100%", "motion": "stretches Ga–O"}, {"frequency_cm-1": 365, "symmetry": "E1u (⊥ c)", "relative_intensity": 100, "raman_active": false, "kinetic_energy": "O 73%, Ga 27%", "motion": "stretches Ga–O"}, {"frequency_cm-1": 371, "symmetry": "E2g", "relative_intensity": null, "raman_active": true, "kinetic_energy": "O 100%", "motion": "stretches Ga–O"}, {"frequency_cm-1": 548, "symmetry": "A2u (∥ c)", "relative_intensity": 60, "raman_active": false, "kinetic_energy": "O 82%", "motion": "stretches Ag–O and Ga–O"}, {"frequency_cm-1": 661, "symmetry": "B2u", "relative_intensity": null, "raman_active": false, "kinetic_energy": "O 83%, Ga 17%", "motion": "stretches Ga–O and Ag–O"}, {"frequency_cm-1": 670, "symmetry": "A1g", "relative_intensity": null, "raman_active": true, "kinetic_energy": "O 100%", "motion": "stretches Ag–O and Ga–O"}, {"frequency_cm-1": 699, "symmetry": "B1g", "relative_intensity": null, "raman_active": false, "kinetic_energy": "O 95%", "motion": "stretches Ag–O"}]}, "structure": {"cell": {"a": 2.984, "c": 12.418}, "sites": [["Ag", "2c", "1/3", "2/3", 0.25], ["Ga", "2a", 0, 0, 0], ["O", "4f", "1/3", "2/3", 0.0808]], "relaxed_in": "r²SCAN", "starting_structure": "a calculated one from the Open Quantum Materials Database"}, "ground_state": {"method": "r²SCAN", "program": "dft", "energy_above_hull_meV_per_atom": 0, "magnetic_order": "none"}, "notes_on_the_results": {"notes": ["The Born charges, as means over directions and each element's atoms, are 1.17 for Ag, 3.25 for Ga and −2.21 for O. A line's dipole needn't follow from the mean Born charges, since their principal values run from 0.78 to 1.96 for Ag."]}, "run_times": {"this_property": ["r²SCAN DFPT Γ-point phonons, permittivity and Born charges with their ground state (8 atoms, 243 k-points, further k-points of its own for the field's response): 20 s on 16 vCPUs (AMD EPYC)."]}}